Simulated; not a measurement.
{"property": "adsorption energy", "adsorbate": "Pt(MeCp)Me3", "adsorbate_name": "trimethyl(methylcyclopentadienyl)platinum", "adsorbate_formula": "C9H16Pt", "surface": "Ru(0001), with a quarter layer of O in hcp hollows (2×2)", "series": ["Adsorption of Pt(MeCp)Me3 on metals with adsorbed O, changing the metal, with its usual cover of O", "Adsorption of Pt(MeCp)Me3 on the metals, nitrides and oxides that meet in selective deposition, changing the surface", "Adsorption of Pt(MeCp)Me3 on Ru(0001), changing how the surface is ended"], "definition": "The energy of the slab with one adsorbate, less those of the relaxed clean slab and the free adsorbate, so that a negative one means binding. It has no zero-point, thermal or spin–orbit term.", "method": "Plane-wave PAW DFT, with a dipole correction and Gaussian smearing of 0.2 eV, extrapolated to none. r²SCAN+rVV10 relaxed the slabs at a cutoff of 570 eV with a shifted 2×2 mesh, and their energies are single points with a shifted 3×3 mesh. rev-vdW-DF2 and vdW-DF2 each relaxed the lowest structure and its references again, with no search of its own (so a looser form may be lower in it) and with the slab scaled to its own lattice, at 510 eV (570 for vdW-DF2). The free adsorbate is in a box, at Γ with 0.01 eV of smearing, relaxed from a conformer that the learned potential OrbMol chose. The DFT code's cutoffs are the middle of a smooth edge, and its single points have its search for lower electronic states. The slab's runs have no spin.", "slab": "The slab was cut from the bulk crystal, with 4 atomic layers. The lowest 2 are held at the bulk's places. Its cell has 64 Ru and 4 O, and one adsorbate on one side, which is 0.99 per nm².", "search": "The learned potential PET-MAD with D3 and another learned potential proposed poses from 240 starts and 48 further moves. DFT took a few steps in 14 trials, and went on to relax 5. The search was for the whole molecule, and didn't look for its reactions, whose products may lie much lower. A further search with PET-MAD, from 80 more starts, let the molecule's ligands slip on its metal, and DFT's trials include its best whole poses. Starts were put in contact, so a barrier may lie between the gas and a structure here.", "known_errors": "This sort of face wasn't checked against measurements. On others r²SCAN+rVV10 mostly bound small adsorbates too strongly, with mean errors of 23% for atoms, radicals and CO on bare metals, 31% for other molecules there and 41% on bare conducting compounds. Against the RPA on its own structures, on Cu, Ru, Mo and TiN, r²SCAN+rVV10 bound molecules more strongly by 0.42 eV on average (44%, in 38 cases), and atoms and radicals by 0.45 eV (12%, in 17). rev-vdW-DF2 did so by 21% and 13%. In 70 random cases, two searches that were at least as thorough as this one differed by over 0.05 eV in five (by up to 1.2 eV, or about 50%), and in a sixth only one of them found a minimum with the molecule whole. So a lower structure is missed in a few per cent or more. In 25 cases, 1.3 to 2 times the area moved the energy by 0.02 eV on average (1%), and 0.19 at most. On ten metallic faces two more held layers moved CO's and O's energies by 0.06 eV on average (2%), and by 0.13 at most.", "notes": ["A ligand has slipped or loosened, so that 4 of the molecule's 8 Pt–C bonds are still near a normal length."], "doubts": ["Some of these results are doubtful; see the notes after them."], "adsorption_energy_eV": {"r²SCAN+rVV10": -1.59, "rev-vdW-DF2": -1.27, "vdW-DF2": -0.33}, "agreement": "The 3 functionals agree on the sign. They span 1.26 eV, or 79% of r²SCAN+rVV10's value.", "in_r²SCAN+rVV10": {"geometry": {"about": "A bond here is a distance within 0.4 Å of the sum of two covalent radii, or 0.3 Å with H.", "binding": "Its Pt is bonded to 3 Ru of the surface; 3 of its C are each bonded to 1 Ru of the surface; 2 of its H are each bonded to 1 Ru of the surface. Within the adsorbate 3 Pt–C bonds opened.", "bonds_to_the_surface": {"adsorbate Pt (which had bonds to 8 C) to surface Ru (which had 1 O among its neighbours)": {"ang": [2.58, 2.74, 2.75], "bond_index_ICOBI": [0.27, 0.23, 0.23]}, "adsorbate C (which had bonds to 2 C, 1 H and 1 Pt) to surface Ru": {"ang": [2.32, 2.47], "bond_index_ICOBI": [0.36, 0.23]}, "adsorbate H (which had bonds to 1 C) to surface Ru": {"ang": [1.88, 1.92], "bond_index_ICOBI": [0.1, 0.08]}, "adsorbate C (which had bonds to 3 H and 1 Pt) to surface Ru": {"ang": [2.62], "bond_index_ICOBI": [0.11]}}, "height_of_its_lowest_Pt_over_the_outermost_O_ang": 1.11, "its_most_changed_bonds_free_and_adsorbed_ang": {"Pt–C": [[2.332, 4.106], [2.349, 3.935], [2.328, 3.23], [2.327, 2.936]], "C–C": [[1.413, 1.489], [1.428, 1.369], [1.421, 1.45], [1.431, 1.448]], "C–H": [[1.092, 1.145], [1.091, 1.136], [1.09, 1.098], [1.079, 1.087]]}, "largest_move_in_the_slab_but_for_H_ang": {"Ru": 0.19}, "shortest_distance_to_its_periodic_images_ang": 2.81}, "parts_of_the_energy_eV": {"straining_the_slab": 0.34, "straining_the_adsorbate": 4.26, "between_its_periodic_images_without_the_slab": -0.04, "joining_the_two_in_those_shapes": -6.15}, "rVV10's_term_within_the_whole_eV": -1.26, "bader_charges_e": {"net_on_the_adsorbate's_atoms": -0.33, "at_its_closest_bonds_before_and_after": {"adsorbate Pt (which had bonds to 8 C)": [0.55, 0.27], "surface Ru (which had 1 O among its neighbours)": [0.24, 0.27], "adsorbate H (which had bonds to 1 C)": [-0.02, -0.07], "adsorbate C (which had bonds to 2 C, 1 H and 1 Pt)": [-0.1, -0.13]}}, "dipole_of_the_free_adsorbate_debye": 1.8, "work_function_clean_and_covered_eV": [5.29, 4.34], "d_band_centre_of_the_clean_site_from_the_fermi_level_eV": {"Ru": -1.81}, "other_relaxed_structures": [{"binding": "2 of its C are each bonded to 1 Ru of the surface; 1 of its H is bonded to 1 Ru of the surface; its Pt is bonded to 1 O of the surface. Within the adsorbate 3 Pt–C bonds opened.", "closest_bonds": ["adsorbate C (which had bonds to 2 C, 1 H and 1 Pt) to surface Ru, 2.21 Å", "adsorbate H (which had bonds to 1 C) to surface Ru, 1.91 Å"], "energy_from_the_same_zero_eV": -1.44}, {"binding": "1 of its C is bonded to 1 Ru of the surface.", "closest_bonds": ["adsorbate C (which had bonds to 2 C, 1 H and 1 Pt) to surface Ru, 2.43 Å"], "energy_from_the_same_zero_eV": -1.3}, {"binding": "1 of its H is bonded to 1 Ru of the surface.", "closest_bonds": ["adsorbate H (which had bonds to 1 C) to surface Ru, 1.94 Å"], "energy_from_the_same_zero_eV": -1.28}], "structure": {"about": "In Å, from the slab's nearest atom, with z along the outward normal.", "cell_ang": [[10.788, 0.0, 0.0], [-5.394, 9.343, 0.0], [0.0, 0.0, 28.0]], "adsorbate": ["Pt 0.30 -2.91 2.30", "C -2.23 -3.05 3.78", "C -3.49 -3.19 3.28", "C -4.67 -2.34 3.59", "C -3.52 -4.39 2.47", "C -2.21 -4.93 2.41", "C -1.34 -4.06 3.24", "H -1.92 -2.28 4.47", "H -4.88 -1.64 2.78", "H -4.51 -1.76 4.50", "H -5.58 -2.95 3.71", "H -4.41 -5.00 2.41", "H -2.03 -6.00 2.43", "H -0.68 -4.60 3.92", "C -0.12 -0.80 2.49", "H 0.82 -0.33 2.76", "H -0.85 -0.66 3.30", "H -0.66 -0.11 1.75", "C 1.80 -4.41 2.59", "H 2.18 -5.13 1.79", "H 1.46 -5.16 3.31", "H 2.67 -3.88 2.98", "C 0.97 -2.49 4.27", "H 1.09 -3.42 4.82", "H 1.93 -1.99 4.17", "H 0.27 -1.84 4.78"], "nearest_atoms_of_the_slab": ["Ru 0.00 0.00 0.00", "Ru 2.68 -4.65 0.00", "O -5.43 -6.27 1.18", "Ru -2.69 -4.64 0.16", "O 0.03 -6.29 1.18", "O -2.73 -1.49 1.17", "Ru 1.34 -2.32 0.01", "Ru -5.40 -4.57 0.06", "Ru -1.42 -7.04 0.04", "Ru -2.71 0.11 0.03", "Ru 1.43 -7.05 0.04", "Ru -1.24 -2.36 0.10", "Ru 0.02 -4.55 0.11", "O 2.78 -1.50 1.20", "Ru -4.12 -2.35 0.05", "Ru -1.43 2.30 0.04", "Ru -3.97 -7.04 0.06", "Ru -5.40 0.02 -0.04", "Ru -6.64 -2.36 0.05", "Ru 2.71 0.12 0.05"]}}, "as_the_other_functionals_relaxed_it": {"rev-vdW-DF2": {"lattice_longer_by_percent": 0.5, "binding": "Its Pt is bonded to 3 Ru of the surface; 2 of its H are each bonded to 1 Ru of the surface; 2 of its C are each bonded to 1 Ru of the surface. Within the adsorbate 4 Pt–C bonds opened.", "bond_from_its_Pt_to_Ru_ang": 2.59}, "vdW-DF2": {"lattice_longer_by_percent": 3.6, "binding": "Its Pt is bonded to 3 Ru of the surface; 1 of its H is bonded to 1 Ru of the surface. Within the adsorbate 4 Pt–C bonds opened.", "bond_from_its_Pt_to_Ru_ang": 2.74}}, "orbital_levels_from_the_vacuum_eV": {"about": "An empty level within 1.2 eV of the vacuum is left out.", "r²SCAN+rVV10": {"free_adsorbate": {"highest_filled": -5.28}}}, "notes_on_the_results": {"doubts": ["It counts as whole, but has 4 Pt–C bonds stretched by over 18%, and so has gone part of the way to a reaction."]}, "runs_below": "They are those on the slab with its adsorbate, and any that ran out of memory. The references' had like inputs, and are left out with their warnings. The first steps were stopped after six on purpose, which the DFT code can call a failure.", "run_times": ["relaxations with a learned potential, and not DFT (94 atoms): 46 s on one shared H100.", "search for poses with the learned potential PET-MAD-S 1.6.0 and D3, 2 runs (94 atoms): 1,453 to 1,649 s each on 16 vCPUs (AMD EPYC).", "r²SCAN+rVV10 first steps from several poses in the DFT code, 4 runs (94 atoms): 1,027 to 2,990 s each on 8 vCPUs (AMD EPYC, Intel Xeon).", "r²SCAN+rVV10 relaxation, 6 runs (94 atoms): 114 to 1,461 s each on 8 vCPUs (AMD EPYC, Intel Xeon).", "run in the DFT code that needed more memory: 887 s on 8 vCPUs (Intel Xeon).", "r²SCAN+rVV10 single point (94 atoms): 432 s on 16 vCPUs (AMD EPYC).", "r²SCAN+rVV10 single point, 3 runs (94 atoms): 470 to 873 s each on 8 vCPUs (AMD EPYC, Intel Xeon).", "rev-vdW-DF2 relaxation (94 atoms): 862 s on 8 vCPUs (Intel Xeon).", "rev-vdW-DF2 single point (94 atoms): 174 s on 8 vCPUs (AMD EPYC).", "vdW-DF2 relaxation (94 atoms): 501 s on 8 vCPUs (AMD EPYC).", "vdW-DF2 single point (94 atoms): 149 s on 8 vCPUs (AMD EPYC)."]}